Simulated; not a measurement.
{"formula": "TiMoP", "space_group": "P-62m", "property": "plasma frequency and Fermi velocity", "method": {"name": "r²SCAN", "program": "The DFT code and BoltzTraP2 26.3.1", "known_error": "In our tests on 28 metals, its plasma frequencies missed the measured ones by 13% in the median and were mostly too high, most of all in the magnets Fe and FeSn, at 1.7 and 2.6 times the measured."}, "notes": ["BoltzTraP2 interpolated the bands from 360 irreducible k-points. The sums over the Fermi surface are at 300 K, without spin–orbit coupling. The plasma frequency is Drude's, unscreened. All electrons are taken to have one mean free path λ, which isn't calculated. Correlations that make electrons heavier are left out."], "structure": {"cell": {"a": 6.717, "c": 3.286}, "sites": [["Ti", "3f", 0.4028, 0, 0], ["Mo", "3g", 0.7414, 0, 0.5], ["P", "1a", 0, 0, 0], ["P", "2d", "1/3", "2/3", 0.5]], "relaxed_in": "r²SCAN", "starting_structure": "a calculated one, made by putting other elements into a structure from the Materials Project or the Crystallography Open Database and relaxing it with the learned potential PET-OMat"}, "values": {"plasma_frequency_eV": 2.42, "rms_fermi_velocity_1e5_m_per_s": 3.09, "resistivity_times_mean_free_path_1e-16_ohm_m2": 28.6, "lowest_plasma_frequency_eV": 2.0, "highest_plasma_frequency_eV": 3.11, "resistivity_times_mean_free_path_along_best_axis_1e-16_ohm_m2": 17.7, "resistivity_times_mean_free_path_along_worst_axis_1e-16_ohm_m2": 41.1}, "ground_state": {"method": "r²SCAN", "program": "dft", "energy_above_hull_meV_per_atom": 0, "magnetic_order": "none"}, "notes_on_the_results": {"notes": ["The plasma frequency is 2.00 eV in the ab plane and 3.11 along c, with a root mean square of 2.42. On their own k-mesh, these sums have 0.34 states per eV and atom at the Fermi level.", "The resistivity times λ is 41.1 × 10⁻¹⁶ Ω m² in the ab plane and 17.7 along c, with a harmonic mean of 28.6."]}, "run_times": {"this_property": ["r²SCAN single point with band energies, 2 runs (9 atoms, 432 k-points): 13 s (bands at 64 k-points) and 27 s (bands at 154 k-points) on 4 vCPUs (AMD EPYC).", "r²SCAN single point with band energies, 3 runs (9 atoms, 432 k-points): from 14 s to 16 s (both of those: bands at 320 k-points) on 16 vCPUs (AMD EPYC), summing to 45 s.", "BoltzTraP2, band interpolation and Boltzmann transport, 3 runs (9 atoms, 6 bands): from 2 s (64 irreducible k-points) to 4 s (360 irreducible k-points) on 4 vCPUs (Intel Xeon), summing to 8 s.", "Together these used 15 vCPU-minutes."]}}